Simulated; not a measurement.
{"formula": "EuHfGe2O7", "space_group": "C2", "property": "Mössbauer parameters", "of": {"nucleus": "151Eu"}, "method": {"name": "r²SCAN", "program": "dft", "known_error": "In our tests its isomer shifts missed 26 measured ones by 1.3 mm/s on average, of a range of 14."}, "notes": ["The parameters are for atoms at rest. Velocities are for the γ ray of 21.54 keV. The coupling is eQVzz, for the ground level's tabulated quadrupole moment Q of +903 mb (Stone, IAEA, INDC(NDS)-0833, 2021).", "The isomer shift is against EuF₃, from the density at the nucleus by a straight line that is fitted to the measured shifts of 26 sites. It spreads the shifts of Eu(II) about half as widely again as they are measured. For Eu(III) it has held only in oxides and a fluoride. Beside Cl and Br, r²SCAN left that ion partly divalent, and its shift 4 mm/s too low. We haven't compared this nucleus's calculated couplings with measured ones.", "Spin–orbit coupling is left out, which can move the gradients at and beside Eu and Hf. In our tests it moved some heavy elements' by next to nothing, and Bi's in Bi₂Se₃ by over half.", "The gradients are those of the magnetic state, whose order, uneven filling of the orbitals or slight distortion can give a site a gradient or an asymmetry that the structure's symmetry forbids.", "In a metal, Eu that is really trivalent or of intermediate valence can come out too nearly divalent, with a shift that is several mm/s too low.", "Where the asymmetry is near 1, the signs and Vzz's axis say little.", "The remaining notes are on the crystal's structure and ground state.", "r²SCAN can make the volume of a compound of divalent Eu 5% too small.", "r²SCAN can choose the wrong magnetic order in a metal."], "caution": "The crystal's structure or ground state is in some doubt; see the notes after the results.", "values": {"sites": {"Eu": {"isomer_shift_mm_per_s": -12.6, "quadrupole_coupling_mm_per_s": 30.38, "Vzz_1e21_V_per_m2": 24.2, "asymmetry": 0.91, "Vzz_axis": "at 87° to its shortest bond (to O)"}}}, "structure": {"cell": {"a": 7.178, "b": 8.823, "c": 4.856, "beta": 100.32}, "sites": [["Eu", "2a", 0, 0, 0], ["Hf", "2a", 0, 0.595, 0], ["Ge", "4c", 0.2169, 0.2716, 0.4267], ["O", "2b", 0, 0.1935, 0.5], ["O", "4c", 0.1208, 0.778, 0.2632], ["O", "4c", 0.1787, 0.4395, 0.2335], ["O", "4c", 0.2173, 0.6272, 0.7838]], "relaxed_in": "r²SCAN", "starting_structure": "a calculated one from the Open Quantum Materials Database"}, "ground_state": {"method": "r²SCAN", "program": "dft", "energy_above_hull_meV_per_atom": 23, "magnetic_order": "ferromagnetic", "kind_of_order_is_decided_in_this_method": false}, "notes_on_the_results": {"notes": ["No hyperfine field is given, since in our tests at Eu and Gd its contact part was 3 to 8 times the whole measured field.", "The remaining notes are on the crystal's structure and ground state.", "Going by its formulas, the lowest mixture of competing phases holds more trivalent Eu than the crystal does. r²SCAN binds that ion too weakly, and so puts the crystal too low against that mixture.", "The magnetic order is undecided, since the lowest states are too close to rank with confidence.", "r²SCAN puts europium's filled 4f states too high, which often closes a gap, and then makes its magnetic order unreliable. In that functional the crystal's electrons nearly fill whole bands, so the real one may well be a semiconductor.", "Spin–orbit coupling takes the ground state's density of states at the Fermi level from 0.14 to 0.00 per eV per atom."]}, "run_times": {"this_property": ["r²SCAN single point with electric field gradients, 2 runs (11 atoms, spin-polarised): 1.9 min (640 k-points) and 3.1 min (1,296 k-points) on 16 vCPUs (Intel Xeon)."]}}